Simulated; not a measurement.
{"formula": "Pr4CuBr5", "space_group": "C2/m", "property": "plasma frequency and Fermi velocity", "method": {"name": "r²SCAN+rVV10", "program": "Our DFT code and BoltzTraP2 26.3.1", "known_error": "In our tests on 28 metals, its plasma frequencies missed the measured ones by 13% in the median and were mostly too high, most of all in the magnets Fe and FeSn, at 1.7 and 2.6 times the measured."}, "notes": ["BoltzTraP2 interpolated the bands from 1411 irreducible k-points. The sums over the Fermi surface are at 300 K, without spin–orbit coupling. The plasma frequency is Drude's, unscreened. All electrons are taken to have one mean free path λ, which isn't calculated. Correlations that make electrons heavier are left out.", "The remaining notes are on the crystal's structure and ground state.", "Pr is calculated as trivalent, with its 4f electrons held in the core, so their moment and levels are left out. Its PAW file is pslibrary's, regenerated with an added f projector that was set by agreement with VASP.", "r²SCAN binds monovalent Cu in halides too weakly against divalent Cu and the metal, by 0.3 to 0.5 eV for each Cu atom in our tests against measurement. So it makes the real CuCl, CuBr and CuI unstable, and halides with less Cu too stable."], "values": {"plasma_frequency_eV": 1.19, "rms_fermi_velocity_1e5_m_per_s": 2.03, "resistivity_times_mean_free_path_1e-16_ohm_m2": 77.0, "lowest_plasma_frequency_eV": 0.7, "highest_plasma_frequency_eV": 1.54, "resistivity_times_mean_free_path_along_best_axis_1e-16_ohm_m2": 47.4, "resistivity_times_mean_free_path_along_worst_axis_1e-16_ohm_m2": 182}, "structure": {"cell": {"a": 18.49, "b": 4.066, "c": 8.626, "beta": 104.13}, "sites": [["Pr", "4i", 0.1587, 0, 0.0794], ["Pr", "4i", 0.4953, 0, 0.7708], ["Cu", "2a", 0, 0, 0], ["Br", "2c", 0, 0, 0.5], ["Br", "4i", 0.3323, 0, 0.1844], ["Br", "4i", 0.3264, 0, 0.6551]], "relaxed_in": "r²SCAN+rVV10", "starting_structure": "a calculated one from the Alexandria database"}, "ground_state": {"method": "r²SCAN+rVV10", "program": "our DFT code", "energy_above_hull_meV_per_atom": 7, "magnetic_order_without_4f_moments": "none"}, "notes_on_the_results": {"notes": ["The plasma frequency is 1.54 eV at 4° from a, 1.17 along b and 0.70 at 4° from the normal to the ab plane, with a root mean square of 1.19. On their own k-mesh, these sums have 0.41 states per eV and atom at the Fermi level.", "The resistivity times λ is 47.4 × 10⁻¹⁶ Ω m² at 3° from a, 81.1 along b and 182 at 3° from the normal to the ab plane, with a harmonic mean of 77.0."]}, "run_times": {"this_property": ["Our DFT code, r²SCAN+rVV10 single point with band energies, 7 runs (10 atoms, 160 k-points): from 12 s (bands at 320 k-points) to 66 s (bands at 1,411 k-points) on 16 vCPUs, summing to 3.1 min.", "BoltzTraP2, band interpolation and Boltzmann transport, 4 runs (10 atoms, 5 bands): from 2 s (85 irreducible k-points) to 6 s (1,411 irreducible k-points) on 4 vCPUs (AMD EPYC), summing to 12 s.", "Together these used 51 vCPU-minutes."]}}